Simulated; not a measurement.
{"formula": "RbNF6", "space_group": "R-3", "property": "orbital make-up of the electronic states", "method": {"name": "r²SCAN, with Löwdin's projections of the states", "program": "our DFT code", "known_error": "In our tests on 61 crystals, our DFT code and VASP agreed within 0.05 eV on a centre and 1 point on a share nine times in ten, but another choice of orbitals often changes a share by 10 to 60% of itself, and typically moves a centre by 0.1 eV, or by 0.3 for an early metal's d and 0.7 for a metal's p."}, "notes": ["Our DFT code projects the states on free atoms' orbitals, made orthogonal by Löwdin's method, and our own script averages over energy, so counts and shares are approximate.", "A shell's centre is the mean energy of the middle 80% of its filled states, over all its element's atoms, and its marks are the means around their 10% and 90% points. Its count includes its share of the bonds, so a formally empty shell has one too.", "What a shell has below the lowest energy that is counted, as in the 2s bands of N, O and F, is left out, so its count can be short.", "Energies are from the valence-band top, and states are counted down to −12 eV, or −17 for Rb 4p. A shell may have gaps between its marks, so its centre is a mean and needn't be a level. Weight in a distant band can pull a mark far out, and the centre too.", "The shares of the highest filled and the lowest empty state are means over any states that are degenerate with them. Those within 0.3 eV can differ, since a flatter band nearby can outweigh that state.", "The rest of the states lies in shells that aren't named, such as most elements' outer s, or in no orbital, as between the atoms. Most metals' empty p shells aren't projected on, so their neighbours' counts and shares take in part of that weight.", "These states are calculated without spin–orbit coupling, which would split Rb 4p.", "The remaining notes are on the crystal's structure and ground state.", "The gap of a halide in r²SCAN is typically 25 to 35% too narrow, by our tests."], "values": {"filled_shells": {"Rb 4p": {"electrons_per_atom": 6.0, "centre_eV": -6.38, "lower_mark_eV": -6.8, "upper_mark_eV": -6.1}, "N 2p": {"electrons_per_atom": 2.0, "centre_eV": -6.97, "lower_mark_eV": -7.2, "upper_mark_eV": -6.4}, "F 2p": {"electrons_per_atom": 5.2, "centre_eV": -1.63, "lower_mark_eV": -5.4, "upper_mark_eV": -0.1}}, "shares_within_0.3_eV_of_the_valence_band_top_percent": {"F 2p": 100}, "shares_within_0.3_eV_of_the_conduction_band_bottom_percent": {"F 2p": 66, "the rest": 34}, "shares_of_the_highest_filled_state_percent": {"F 2p": 100}, "shares_of_the_lowest_empty_state_percent": {"F 2p": 63, "the rest": 37}}, "structure": {"cell": {"a": 7.214, "c": 7.187}, "sites": [["Rb", "3a", 0, 0, 0], ["N", "3b", 0, 0, 0.5], ["F", "18f", 0.0481, 0.1958, 0.6258]], "relaxed_in": "r²SCAN", "starting_structure": "a calculated one, made by putting other elements into a structure from the Materials Project or the Crystallography Open Database and relaxing it with the learned potential PET-OMat"}, "ground_state": {"method": "r²SCAN", "program": "our DFT code", "energy_above_hull_meV_per_atom": 256, "magnetic_order": "none"}, "notes_on_the_results": {"notes": ["The highest energy at which Rb 4p holds most of the states is −6.09 eV, and the next band begins 2.85 eV above that."]}, "run_times": {"this_property": ["Our DFT code, r²SCAN single point with density of states (8 atoms, 6×6×6 k-mesh, 12×12×12 k-mesh for the density of states): 11 s on 16 vCPUs (Intel Xeon)."]}}